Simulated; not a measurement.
{"formula": "La3CuAl3Ge2", "space_group": "P-62m", "property": "electric field gradients and quadrupole couplings", "method": {"name": "r²SCAN", "program": "dft", "known_error": "In our tests on 74 crystals, 83 quadrupole couplings of various elements lay typically 10% from the measured ones, and within 25% four times in five, though small ones can be far off."}, "notes": ["The gradients are for atoms at rest. Vzz is the tensor's principal value of largest size. A coupling is the size of eQVzz/h, for the isotope's tabulated quadrupole moment Q (Stone, IAEA, INDC(NDS)-0833, 2021)."], "caution": "Some of these results are doubtful; see the notes after them.", "structure": {"cell": {"a": 7.339, "c": 4.37}, "sites": [["La", "3f", 0.4031, 0, 0], ["Cu", "1a", 0, 0, 0], ["Al", "3g", 0.7795, 0, 0.5], ["Ge", "2d", "1/3", "2/3", 0.5]], "relaxed_in": "r²SCAN", "starting_structure": "a calculated one from the Alexandria database"}, "values": {"sites": {"La": {"Vzz_1e21_V_per_m2": 6.54, "asymmetry": 0.06, "isotope": "139La", "quadrupole_coupling_size_MHz": 32.6, "highest_NQR_line_MHz": 6.97}, "Cu": {"Vzz_1e21_V_per_m2": -0.78, "asymmetry": 0.0, "Vzz_axis": "along c", "isotope": "63Cu", "quadrupole_coupling_size_MHz": 4.16, "highest_NQR_line_MHz": 2.08}, "Al": {"Vzz_1e21_V_per_m2": 1.22, "asymmetry": 0.52, "isotope": "27Al", "quadrupole_coupling_size_MHz": 4.33, "highest_NQR_line_MHz": 1.24}, "Ge": {"Vzz_1e21_V_per_m2": -13.9, "asymmetry": 0.0, "isotope": "73Ge", "quadrupole_coupling_size_MHz": 66.0, "highest_NQR_line_MHz": 11.0}}}, "ground_state": {"method": "r²SCAN", "program": "dft", "energy_above_hull_meV_per_atom": 66, "magnetic_order": "none"}, "notes_on_the_results": {"notes": ["By Löwdin's projections, Cu's d orbitals hold 9.67 electrons, and dxy + dx²−y² − (dxz + dyz)/2 − dz² is +0.02, with z along the axis of Vzz. These counts move charge from anions to cations, so they compare only between sites with like neighbours, and to about 0.03 electron. A positive imbalance makes Vzz more positive, but uneven p orbitals, which aren't counted, often outweigh it.", "At La, Al and Ge, a coarser mesh of k-points may change the gradient by up to a quarter, or by 0.04 × 10²¹ V/m² where it is small."]}, "run_times": {"this_property": ["r²SCAN single point with electric field gradients (9 atoms, 2,299 k-points): 23 s on 16 vCPUs (AMD EPYC).", "r²SCAN single point with electric field gradients (9 atoms, 1,215 k-points): 37 s on 4 vCPUs (AMD EPYC).", "r²SCAN single point (9 atoms, 539 k-points): 29 s on 4 vCPUs (AMD EPYC).", "Together these used 11 vCPU-minutes."]}}